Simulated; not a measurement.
{"formula": "MgCoGe2O6", "space_group": "P-1", "property": "electronic permittivity and Born charges", "method": {"name": "HSE06 perturbation theory, with the ions held, on the structure from r²SCAN+U (U = 2.3 eV on Co), in its magnetic order", "program": "dft", "known_error": "In our tests of HSE06 on 15 magnetic insulators, beside four in which it gave no value or didn't finish, the electronic permittivity was typically 6% from the measured one, and no crystal's mean error was much over 10%, except in two compounds of Eu, whose values were 20 and 51% too high."}, "notes": ["The indices and the reflectance, at normal incidence, hold well below the gap and above the vibrations, and the polarisability is by Clausius and Mossotti's relation. A single permittivity is a mean over directions, and the single index and the reflectance follow from the mean electronic permittivity. The principal indices are listed lowest first, and the birefringence is their spread.", "Tensors have x along a and y in the plane of a and b, and a Born tensor is that of the atom at its site's listed position, with a row for each direction of the field. An element's sites are numbered in the structure's order.", "The structure's stability wasn't tested in HSE06.", "The remaining notes are on the crystal's structure and ground state.", "In our tests on oxides, the gap in r²SCAN with a U missed measured ones by 0.5 eV on average, and was about as often too wide as too narrow.", "r²SCAN+U can choose the wrong magnetic order, or give one to a crystal that really has none.", "With a U, an order of the d orbitals can distort a crystal far more than it really does."], "structure": {"cell": {"a": 5.169, "b": 6.581, "c": 6.586, "alpha": 85.66, "beta": 82.48, "gamma": 82.18}, "sites": [["Mg", "2i", 0.2503, 0.2321, 0.2694], ["Co", "2i", 0.2491, 0.5905, 0.9065], ["Ge", "2i", 0.2097, 0.104, 0.7937], ["Ge", "2i", 0.2913, 0.7076, 0.3957], ["O", "2i", 0.099, 0.9316, 0.2907], ["O", "2i", 0.117, 0.6417, 0.625], ["O", "2i", 0.1346, 0.2903, 0.9747], ["O", "2i", 0.3652, 0.5251, 0.2115], ["O", "2i", 0.3852, 0.8744, 0.859], ["O", "2i", 0.3999, 0.2084, 0.5694]], "relaxed_in": "r²SCAN+U (U = 2.3 eV on Co)", "starting_structure": "a calculated one from the Materials Project"}, "values": {"electronic_permittivity": 3.38, "refractive_index": 1.84, "principal_refractive_indices": [1.818, 1.836, 1.858], "birefringence": 0.04, "reflectance_below_the_gap": 0.087, "electronic_polarisability_Å3_per_formula_unit": 11.6, "electronic_permittivity_tensor": [[3.37, -0.05, -0.05], [-0.05, 3.37, 0.01], [-0.05, 0.01, 3.39]], "born_charges_e": [{"site": "Mg", "mean": 2.25, "tensor": [[2.31, 0, 0], [0.04, 2.23, 0.06], [0.05, 0.05, 2.21]]}, {"site": "Co", "mean": 2.3, "tensor": [[2.06, -0.1, -0.04], [-0.06, 2.42, -0.16], [0, -0.16, 2.41]]}, {"site": "Ge1", "mean": 3.32, "tensor": [[3.47, 0.13, -0.29], [-0.31, 3.33, -0.08], [0.12, 0.18, 3.15]]}, {"site": "Ge2", "mean": 3.31, "tensor": [[3.48, -0.29, 0.15], [0.09, 3.14, 0.18], [-0.32, -0.08, 3.31]]}, {"site": "O1", "mean": -1.92, "tensor": [[-2.39, 0.31, -0.5], [0.21, -1.87, 0.2], [-0.47, 0.23, -1.49]]}, {"site": "O2", "mean": -1.79, "tensor": [[-1.62, 0.13, 0.09], [0.03, -1.38, 0.09], [0.22, 0.11, -2.37]]}, {"site": "O3", "mean": -1.88, "tensor": [[-1.66, 0.01, 0.16], [0.05, -2.1, -0.25], [0.15, -0.37, -1.89]]}, {"site": "O4", "mean": -1.88, "tensor": [[-1.63, 0.19, 0], [0.17, -1.95, -0.4], [0.02, -0.28, -2.07]]}, {"site": "O5", "mean": -1.79, "tensor": [[-1.63, 0.11, 0.1], [0.24, -2.35, 0.18], [-0.03, 0.15, -1.37]]}, {"site": "O6", "mean": -1.91, "tensor": [[-2.39, -0.47, 0.33], [-0.45, -1.46, 0.19], [0.25, 0.18, -1.89]]}]}, "ground_state": {"method": "r²SCAN+U", "program": "dft", "energy_above_hull_meV_per_atom": 8, "magnetic_order": "antiferromagnetic"}, "notes_on_the_results": {"notes": ["The remaining notes are on the crystal's structure and ground state.", "The crystal's structure is within 0.1 Å of space group C2/c.", "The crystal's relaxation began in space group C2/c with 20 atoms in the primitive cell, and didn't keep that symmetry."]}, "run_times": {"this_property": ["HSE06 single point (40 atoms, 12 k-points, spin-polarised): 13 min on 16 vCPUs (Intel Xeon).", "HSE06 DFPT permittivity and Born charges with their ground state (40 atoms, 12 k-points, spin-polarised): 56 min on 32 vCPUs (Intel Xeon).", "Together these used 33 vCPU-hours."]}}